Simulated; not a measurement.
{"formula": "HgGeI4", "space_group": "C2/m", "property": "refractive index and optical absorption", "method": {"name": "r²SCAN+rVV10 by independent particles, moved to HSE06's gap, without excitons, local fields, phonons or spin–orbit coupling", "program": "dft", "known_error": "In our tests on 54 crystals with direct gaps over 1.2 eV, it missed the refractive index measured below the gap by 3% on average, while Abbe numbers were about a quarter too high, and absorption near the edge was often only half the measured."}, "notes": ["Local fields would lower the index and the absorption most for light polarised perpendicular to its layers. In our tests on four layered semiconductors, that index less the one within the layers was 0.2 to 0.6 too high, so a large birefringence may be half the real one, and a small one many times too small or of the wrong sign. If p, d or f levels of Hg and I form a band edge, spin–orbit coupling mixes them, which can brighten a weak or forbidden transition, though not one that parity forbids, and can shrink the spread between polarisations.", "The onsets share the error of HSE06's gap. In our tests on 31 oxides and halides of Zn, Cd, Ga, In, Ge, Sn or Sb, HSE06's gap was nearly always narrower than the measured one, by 0.55 eV on average.", "Coordinates of k are in the reciprocal axes of the conventional cell."], "caution": "Some of these results are doubtful; see the notes after them.", "structure": {"cell": {"a": 15.554, "b": 4.254, "c": 7.304, "beta": 117.28}, "sites": [["Hg", "2a", 0, 0, 0], ["Ge", "2d", 0, 0.5, 0.5], ["I", "4i", 0.1279, 0, 0.465], ["I", "4i", 0.3727, 0, 0.0424]], "relaxed_in": "r²SCAN+rVV10", "starting_structure": "a calculated one from the Alexandria database"}, "values": {"refractive_index_at_long_wavelengths": 2.69, "electronic_permittivity": 7.21, "refractive_index_at_589_nm": 3.09, "refractive_index_at_589_nm_by_polarisation": {"nearly perpendicular to the bc plane": 3.02, "along b": 3.1, "at 6° from c": 3.16}, "birefringence_at_long_wavelengths": 0.072, "birefringence_at_589_nm": 0.136, "abbe_number": null, "onset_of_direct_absorption_at_1_per_μm_eV": 2.24, "onset_above_band_gap_eV": 0.65, "onset_of_direct_absorption_at_10_per_μm_eV": 2.52, "direct_absorption_at_589_nm_per_μm": 0, "efficiency_of_an_ideal_solar_cell_0.5_μm_thick_by_direct_absorption_percent": 11.4}, "ground_state": {"method": "r²SCAN+rVV10", "program": "dft", "energy_above_hull_meV_per_atom": 26, "magnetic_order": "none"}, "notes_on_the_results": {"notes": ["Every transition is moved up by 0.55 eV, which makes the least direct gap 2.23 eV, as in HSE06. The band gap in HSE06 is 1.59 eV, and without phonons nothing is absorbed between the two.", "The transition across r²SCAN+rVV10's least direct gap, at a point near k = (0.95, 0.46, −0.44), is weak: its Kane energy 2|p|²/m is 0.44 eV, as a mean over polarisations. The first transition at that point whose mean Kane energy is 1 eV or more lies 1.43 eV higher.", "Some polarisation reaches 1 per μm at 2.23 eV, and at 2.31 eV all of them do, a spread of 0.08 eV. The first polarisation lies nearly perpendicular to the bc plane and the last at 6° from c, 86° apart.", "Up to 9 eV, the mean ε₂, smoothed by 0.1 eV, has peaks of 4.5 at 2.6 eV, 14 at 4.3 eV and 5.7 at 6.8 eV.", "The mean index rises by 0.8107 from 656 to 486 nm, for an Abbe number of 2.6, which doesn't count, since the crystal absorbs at or near those wavelengths.", "Sunlight (AM1.5G) offers 26.0 mA/cm² above the band gap of 1.59 eV, of which a film 500 nm thick on a mirror, with no reflection at its front, absorbs 9.8 by direct transitions. With only the radiative loss of a perfect absorber with that gap, a film's efficiency would be 11.4%. With so indirect a gap a real film also absorbs with a phonon's help, as silicon does, and could be far more efficient.", "Spin–orbit coupling, which is left out, narrows the least direct gap by 0.17 eV, and may move the onsets by as much. The absorption at 589 nm could then be much stronger.", "The remaining notes are on the crystal's structure and ground state.", "At its size, the gap in r²SCAN+rVV10 is typically 20 to 40% too narrow, by our tests, and can be under half the real one."]}, "run_times": {"this_property": ["HSE06 single point with band energies (6 atoms, 80 k-points, bands at 8 k-points): 16 s on 16 vCPUs (AMD EPYC).", "r²SCAN+rVV10 single point with independent-particle optics (6 atoms, 80 k-points, 88 bands, k·p interpolation between the k-points): 62 s on 4 vCPUs (Intel Xeon).", "r²SCAN+rVV10 single point with independent-particle optics (6 atoms, 80 k-points, 1 k-point for the optics, 13 empty bands): 36 s on 4 vCPUs (Intel Xeon).", "Together these used 11 vCPU-minutes."]}}